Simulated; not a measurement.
{"material": "amorphous Si₈₃N₁₇ at 2.543 g/cm³", "nominal_atomic_percent": {"N": 17.0, "Si": 83.0}, "how_its_cells_were_made": "Learned potentials (NEPs) cooled 6 melts of about 100 atoms (starting temperature 2600 to 3100 K) at 5.4 to 84 K/ps, at the stated density. Of several coolings of each, the amorphous one of lowest energy was annealed by the learned potential PET-MAD. The amorphous ones were 6 from NEP89. VASP, in r²SCAN+rVV10 without spin, then relaxed each glass's atoms at 0 K. Springs hindered gas molecules from forming while it was hot. The density is an input. So fast a quench leaves far more dangling bonds than a real film has, and the composition may really crystallise or unmix.", "cell": "Number 1 of 6. One cell's values scatter about the glass's.", "atoms_in_the_cell": {"N": 18, "Si": 86}, "structure": {"method": "A learned potential's quench, last relaxed in r²SCAN+rVV10 by our DFT code.", "cubic_cell_side_angstrom": 12.032, "positions_angstrom": {"N": [[11.48, 1.09, 5.35], [0.48, 0.67, 2.9], [6.64, 2.06, 6.39], [10.92, 12.03, 0.78], [4.12, 11.18, 7.2], [1.85, 2.99, 2.4], [6.04, 9.18, 11.1], [9.83, 1.36, 3.02], [11.03, 10.56, 4.16], [11.48, 2.68, 1.19], [3.78, 6.93, 3.88], [5.89, 5.47, 2.79], [1.12, 2.05, 10.97], [11.3, 3.53, 3.79], [0.49, 4.99, 5.77], [8.27, 0.74, 0.78], [9.2, 2.64, 5.49], [10.22, 1.6, 10.87]], "Si": [[10.56, 3.9, 8.34], [8.47, 4.06, 1.21], [7.5, 9.93, 6.65], [2.88, 11.35, 1.83], [11.67, 7.36, 9.09], [8.16, 6.55, 10.29], [6.99, 6.82, 2.93], [0.72, 6.14, 2.33], [5.64, 8.61, 6.21], [4.48, 8.54, 4.17], [2.19, 4.37, 8.46], [9.0, 0.45, 8.08], [2.61, 8.79, 11.3], [9.58, 9.73, 11.3], [1.63, 3.68, 10.54], [9.58, 0.23, 11.73], [7.28, 11.06, 8.69], [5.06, 7.65, 8.25], [9.33, 2.24, 9.52], [6.89, 2.47, 9.84], [8.23, 10.07, 3.03], [1.74, 10.57, 5.4], [3.97, 11.98, 10.48], [5.1, 11.93, 8.43], [5.4, 1.55, 11.4], [8.39, 1.81, 2.14], [0.09, 11.88, 4.34], [1.44, 10.69, 12.02], [11.28, 10.33, 0.82], [11.18, 1.15, 1.95], [1.57, 6.89, 0.24], [7.17, 7.12, 5.2], [2.76, 1.74, 5.13], [2.56, 10.43, 7.58], [1.01, 6.65, 5.97], [8.21, 1.35, 6.12], [3.2, 3.97, 1.89], [11.42, 4.56, 10.44], [8.89, 4.31, 10.93], [5.22, 10.9, 1.74], [11.02, 7.74, 5.61], [10.83, 11.05, 7.75], [3.91, 11.85, 5.59], [0.49, 3.78, 7.05], [11.45, 9.93, 5.77], [4.29, 5.34, 3.48], [2.47, 9.58, 3.49], [7.78, 11.4, 4.86], [5.67, 2.05, 7.85], [6.22, 4.69, 1.25], [10.81, 6.96, 3.37], [2.93, 5.03, 11.88], [9.35, 4.23, 6.28], [4.2, 3.86, 7.5], [0.78, 1.6, 6.4], [9.03, 6.21, 2.02], [10.45, 2.16, 4.43], [6.07, 7.64, 10.37], [11.54, 2.52, 11.51], [5.63, 11.83, 4.05], [2.93, 8.47, 8.93], [7.39, 10.29, 10.89], [4.6, 9.94, 11.69], [0.26, 3.71, 2.36], [9.46, 7.15, 8.48], [7.19, 5.03, 6.07], [1.63, 0.46, 10.44], [6.22, 8.98, 2.66], [6.78, 12.0, 0.33], [0.91, 12.02, 8.24], [1.67, 6.69, 8.2], [11.08, 4.95, 4.77], [6.29, 1.87, 3.17], [2.09, 1.34, 2.92], [10.43, 9.28, 9.18], [3.93, 3.76, 5.22], [6.16, 3.17, 5.1], [5.04, 2.69, 1.37], [6.46, 4.73, 9.96], [5.13, 5.79, 11.51], [8.89, 8.03, 6.45], [9.46, 7.38, 0.04], [10.46, 9.51, 2.89], [2.05, 7.25, 3.89], [11.53, 6.68, 11.27], [5.77, 5.45, 7.89]]}}, "density": {"method": "It's an input.", "g_per_cm3": 2.54}, "pressure": {"method": "The static pressure at that density, in r²SCAN+rVV10 by our DFT code.", "known_error": "It was within 1.5 GPa of VASP's in 19 films. It depends on the quench, and isn't a prediction of a deposited film's stress.", "gpa": 3.3}, "thermal_conductivity": {"method": "Calculated by the harmonic theory of Allen and Feldman, in r²SCAN+rVV10 without spin, by our plane-wave PAW DFT code. That relaxed the cell's atoms again at its volume, to 0.003 eV/Å, and found its force constants by perturbation theory, at 500 eV and the k-point (¼, ¼, ¼). They were interpolated to 4×4×4 wavevectors. The long-ranged forces of the Born charges are left out in this cell, where the filled and empty levels at that k-point, which may be a defect's, lie within 0.5 eV, and the levels there are smeared by 0.05 eV. A mode's diffusivity sums its couplings to the others by the heat flux, and we gave that sum's delta function a Gaussian's standard deviation of 1.2 meV, which is four spacings of the lower half of the modes. The modes have Bose–Einstein statistics, and the structure is frozen at every temperature. Anharmonicity, the long free paths of sound waves, any electrons' heat and a film's interfaces are left out.", "known_error": "It failed its check, and can read far too low. For 17 films of silicon nitride, silicon and carbon at room temperature, it gave a median 0.7 of the measured value, and 0.4 to 1.0 for eight in ten. It told them apart no better than one constant does. Hydrogenated silicon came out at a third of the measured value, and a bulk diamond-like carbon at under a tenth. Three carbon films read 0.8 to 1.5 at room temperature, and 0.4 to 0.9 at 100 K.", "cautions": ["Some of these results are doubtful; see the notes after them."], "at_300_k_w_per_m_k": 0.806, "along_x_y_and_z_at_300_k_w_per_m_k": [0.832, 0.768, 0.818], "by_temperature_w_per_m_k": {"100 K": 0.451, "150 K": 0.613, "200 K": 0.709, "250 K": 0.768, "300 K": 0.806, "400 K": 0.848, "500 K": 0.87, "600 K": 0.882}, "notes_on_the_results": {"cautions": ["In this cell, halving or doubling the Gaussian changes the value at 100 K by 14%."]}}, "run_times": ["r²SCAN+rVV10 relaxation, perturbation theory and Allen–Feldman sums in our DFT code (104 atoms): 755 s on 16 vCPUs (AMD EPYC)."]}